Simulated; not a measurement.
{"formula": "Zr2NiAl3", "space_group": "P6_3/mmc", "property": "magnetic moments under pressure", "method": {"name": "r²SCAN, from cells of slightly less and more volume with the shape and atoms relaxed, at 0 K", "program": "dft", "known_error": "In our tests of r²SCAN on three strongly magnetic metals, the net moment's fall with pressure was within 12% of the measured one in two of them, but three times too small in YFe₂, and in 29 crystals whose d ln m/d ln V was 1 or more, another meta-GGA found no magnetic order in half, and typically differed by a factor of two in the rest."}, "notes": ["The remaining notes are on the crystal's structure and ground state.", "r²SCAN can give a metal moments that are too large, or that the real one lacks, and can choose the wrong order."], "values": {"log_moment_slope_with_log_volume": 1.31, "hydrostatic_bulk_modulus_GPa": 129}, "structure": {"cell": {"a": 5.287, "c": 8.205}, "sites": [["Zr", "4f", "1/3", "2/3", 0.0656], ["Ni", "2a", 0, 0, 0], ["Al", "6h", 0.8339, 0.6678, 0.25]], "relaxed_in": "r²SCAN", "starting_structure": "a calculated one from the Alexandria database"}, "ground_state": {"method": "r²SCAN", "program": "dft", "energy_above_hull_meV_per_atom": 9, "magnetic_order": "ferromagnetic"}, "notes_on_the_results": {"notes": ["With 2% less and more volume (steps of 0.02 in ln V), and the shape and atoms relaxed, in the same magnetic order, the pressure changes by +2.69 and −2.48 GPa, which is a bulk modulus of 129 GPa. Each 1% of volume changes a by 0.34% and c by 0.32%.", "The integral of the spin density's size, which is 0.31 μB per atom, changes by −2.63% when squeezed and by +2.62% when stretched, so d ln m/d ln V is 1.31. The net moment changes by −0.035 and +0.035 μB per formula unit."]}, "run_times": {"this_property": ["r²SCAN relaxation in a fixed cell, 5 runs (12 atoms, 600 k-points, spin-polarised): from 10 s (2 steps) to 37 s (4 steps) on 16 vCPUs, summing to 1.8 min."]}}